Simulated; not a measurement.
{"material": "NbIr on Si(110)", "family": "metallic compounds on silicon and germanium", "design": {"semiconductor": "Si", "face": "(110)", "contact": "NbIr"}, "name": "NbIr on Si(110)", "semiconductor": "Si", "semiconductor_face": "(110)", "contact": "NbIr", "contact_structure": "relaxed from COD 2310164", "contact_space_group": "P4/mmm", "spin": "none, so any magnetic order is left out", "terminating_element": null, "segregated_element": null, "method": "Periodic cells of alternating semiconductor and contact, each with two interfaces and its own orientation of the contact, which takes the strain. The learned potential PET-MAD chose each cell's endings and arrangement. Our DFT code then relaxed all but the semiconductor's middle in r²SCAN (PAW, 480 eV). A barrier joins r²SCAN's Fermi level to the bulk's HSE06 band edges through the electrostatic potential in that middle, with spin–orbit coupling in the valence edge. It and the interface energy are means of the cell's two interfaces. The interface energy is against the bulk semiconductor and the strained contact, whose strain energy is the learned potential's, at the chemical potentials given, and against the pure element for any added atoms. A relaxation has settled once its forces are under 0.12 eV/Å and the next step promises under 0.03 eV, or once they are under 0.35 eV/Å and two steps have gained under 0.03 eV.", "check_against_measurements": {"summary": "This method failed its comparison with measurements on such contacts. Against published barriers of 12 compound contacts on Si and Ge, half of them sputtered nitrides and most with one reading, it was 0.30 eV off (root mean square). The difference between two contacts was 0.36 eV off, which is worse than the 0.26 eV of predicting none, and had the right sign in only 7 of 18 pairs that differ by 0.2 eV or more. Three of the nitrides, including the worst miss, had an amorphous layer at the interface, which the calculation lacks, but it fails without them too. SiGe and interface energies are unchecked. So these values are this method's, and aren't known to be a real contact's.", "properties": {}}, "notes": ["every interface is clean and at 0 K; the search lets the outer 3 to 4 Å of each crystal mix, which for a reactive metal can take up most or all of the contact, as that may be only 11 Å thick", "the search is short and can miss the lowest arrangement, and the barriers have no image lowering or band bending", "the k-mesh is shifted to leave out the zone's centre, so states at a band's very edge aren't sampled; a negative barrier means that the Fermi level lies in the band, and its size is rough", "VASP supplied the band edges' small steps from the k-mesh to the true extrema, and the spin–orbit shift"], "caution": "Some of these results are doubtful; see the notes after them.", "electron_barrier_eV": 0.55, "hole_barrier_eV": 0.57, "hse06_band_gap_eV": 1.12, "interface_energy_J_per_m2": 0.0, "values_are": "means over the cells", "cells_without_a_result": 0, "barrier_standard_error_eV": 0.08, "barrier_standard_error_is": "from these cells' scatter", "chemical_potentials_against_the_elements_eV": {"Si": 0.0, "Nb": -0.59, "Ir": -0.59}, "cells": [{"contact_face": "(001)", "contact_strains_percent": [0.9, -4.9], "area_angstrom2": 62.8, "formula": "Ir32Nb26Si78", "electron_barrier_eV": 0.33, "hole_barrier_eV": 0.79, "interface_energy_J_per_m2": -0.21, "k_mesh": [6, 2, 1], "largest_force_eV_per_angstrom": 0.109, "relaxation_settled": true, "thickest_mixed_layer_angstrom": 0.6, "contact_atoms": 58, "contact_atoms_over_3.6_angstrom_from_the_semiconductors": 28, "structure_from_the_learned_potential": {"lattice_angstrom": [[0.0, 5.44, 0.0], [-11.539, 0.0, 0.0], [-3.863, -0.017, 38.506]], "species": ["Nb", "Nb", "Nb", "Nb", "Nb", "Nb", "Nb", "Nb", "Ir", "Ir", "Ir", "Ir", "Ir", "Ir", "Ir", "Ir", "Si", "Si", "Si", "Si", "Si", "Si", "Nb", "Si", "Si", "Si", "Si", "Si", "Si", "Si", "Si", "Si", "Si", "Si", "Si", "Si", "Si", "Si", "Si", "Si", "Si", "Si", "Si", "Si", "Si", "Si", "Si", "Si", "Si", "Si", "Si", "Si", "Si", "Si", "Si", "Si", "Si", "Si", "Si", "Si", "Si", "Si", "Si", "Si", "Si", "Si", "Si", "Si", "Si", "Si", "Si", "Si", "Si", "Si", "Si", "Si", "Si", "Si", "Si", "Si", "Si", "Si", "Si", "Si", "Si", "Si", "Si", "Si", "Si", "Nb", "Si", "Si", "Si", "Si", "Si", "Si", "Ir", "Ir", "Ir", "Ir", "Ir", "Ir", "Ir", "Ir", "Nb", "Nb", "Nb", "Nb", "Nb", "Nb", "Nb", "Nb", "Ir", "Ir", "Ir", "Ir", "Ir", "Ir", "Ir", "Ir", "Nb", "Nb", "Nb", "Nb", "Nb", "Nb", "Nb", "Nb", "Ir", "Ir", "Ir", "Ir", "Ir", "Ir", "Ir", "Ir"], "cartesian_positions_angstrom": [[-9.605, 1.995, -15.401], [-0.964, 4.718, -15.355], [-6.712, 4.718, -15.357], [-3.839, 4.729, -15.34], [-9.607, 4.707, -15.303], [-0.95, 2.004, -15.289], [-6.726, 2.003, -15.289], [-3.839, 2.011, -15.283], [-8.178, 0.632, -13.345], [-11.029, 0.632, -13.343], [-8.183, 3.352, -13.284], [-11.028, 3.351, -13.285], [-2.389, 0.632, -13.214], [-5.28, 0.632, -13.214], [-5.28, 3.368, -13.204], [-2.391, 3.367, -13.202], [-9.606, 1.982, -11.924], [-0.981, 2.007, -11.867], [-6.691, 2.007, -11.871], [-6.922, 4.718, -11.856], [-0.748, 4.718, -11.856], [-3.834, 4.682, -11.815], [-3.841, 1.932, -11.341], [-9.606, 1.187, -9.7], [-7.577, 5.356, -9.625], [-0.095, 5.356, -9.623], [-5.845, 1.503, -9.589], [-1.827, 1.501, -9.588], [-3.836, 0.046, -9.568], [-9.61, 2.642, -7.783], [-7.708, 4.042, -7.696], [-11.511, 4.043, -7.695], [-3.841, 4.12, -7.659], [-5.77, 2.771, -7.642], [-1.911, 2.773, -7.642], [-1.907, 1.356, -5.762], [-9.612, 1.368, -5.788], [-5.778, 1.356, -5.762], [0.022, -0.006, -5.781], [-7.708, -0.007, -5.782], [-3.843, 0.032, -5.746], [0.0, 4.08, -3.846], [-7.693, 4.08, -3.846], [-3.846, 4.08, -3.846], [-9.616, 2.72, -3.846], [-5.77, 2.72, -3.846], [-1.923, 2.72, -3.846], [-9.616, 1.36, -1.923], [-5.77, 1.36, -1.923], [-1.923, 1.36, -1.923], [-7.693, 0.0, -1.923], [-3.846, 0.0, -1.923], [0.0, 0.0, -1.923], [-7.693, 4.08, 0.0], [-3.846, 4.08, 0.0], [0.0, 4.08, 0.0], [-5.77, 2.72, 0.0], [-1.923, 2.72, 0.0], [-9.616, 2.72, 0.0], [-5.77, 1.36, 1.923], [-1.923, 1.36, 1.923], [-9.616, 1.36, 1.923], [-3.846, 0.0, 1.923], [0.0, 0.0, 1.923], [-7.693, 0.0, 1.923], [-3.846, 4.08, 3.846], [0.0, 4.08, 3.846], [-7.693, 4.08, 3.846], [-1.923, 2.72, 3.846], [-9.616, 2.72, 3.846], [-5.77, 2.72, 3.846], [-1.926, 1.363, 5.786], [-9.631, 1.351, 5.76], [-5.761, 1.351, 5.76], [-0.022, -0.012, 5.783], [-7.697, 0.026, 5.748], [-3.833, -0.012, 5.784], [-5.771, 2.758, 7.643], [-9.628, 2.759, 7.643], [-7.698, 4.106, 7.656], [-0.028, 4.031, 7.692], [-3.832, 4.031, 7.693], [-1.93, 2.633, 7.782], [-7.7, 0.021, 9.571], [-5.691, 1.483, 9.589], [-9.714, 1.485, 9.59], [-3.955, 5.343, 9.623], [-11.445, 5.34, 9.623], [-1.929, 1.174, 9.697], [-7.703, 1.918, 11.332], [-7.7, 4.671, 11.816], [-4.607, 4.702, 11.853], [-10.792, 4.705, 11.855], [-10.556, 1.997, 11.864], [-4.844, 1.996, 11.865], [-1.931, 1.968, 11.923], [-6.258, 3.355, 13.2], [-9.145, 3.356, 13.2], [-9.147, 0.62, 13.209], [-6.256, 0.619, 13.211], [-3.353, 3.338, 13.287], [-0.509, 3.338, 13.287], [-0.508, 0.618, 13.344], [-3.356, 0.619, 13.344], [-7.703, 1.997, 15.279], [-10.592, 1.988, 15.287], [-4.814, 1.989, 15.288], [-1.932, 4.693, 15.302], [-7.703, 4.716, 15.34], [-10.577, 4.703, 15.353], [-4.828, 4.703, 15.353], [-1.932, 1.981, 15.4], [-9.14, 3.343, 17.272], [-6.265, 3.343, 17.27], [-3.386, 3.345, 17.292], [-0.481, 3.345, 17.292], [-9.14, 0.634, 17.269], [-6.266, 0.634, 17.268], [-3.386, 0.62, 17.286], [-0.48, 0.62, 17.288], [-7.702, 1.989, 19.25], [-4.824, 1.986, 19.251], [-1.933, 1.982, 19.25], [-10.581, 1.986, 19.251], [-7.702, 4.71, 19.249], [-4.839, 4.707, 19.251], [-1.933, 4.703, 19.251], [-10.565, 4.707, 19.25], [-9.139, 3.341, 21.231], [-6.264, 3.341, 21.233], [-3.384, 3.343, 21.212], [-0.48, 3.344, 21.211], [-9.139, 0.633, 21.234], [-6.265, 0.632, 21.235], [-3.385, 0.619, 21.218], [-0.48, 0.619, 21.216]]}, "structure_relaxed_in_r2scan": {"lattice_angstrom": [[0.0, 5.44, 0.0], [-11.539, 0.0, 0.0], [-3.864, -0.011, 38.532]], "species": ["Nb", "Nb", "Nb", "Nb", "Nb", "Nb", "Nb", "Nb", "Ir", "Ir", "Ir", "Ir", "Ir", "Ir", "Ir", "Ir", "Si", "Si", "Si", "Si", "Si", "Si", "Nb", "Si", "Si", "Si", "Si", "Si", "Si", "Si", "Si", "Si", "Si", "Si", "Si", "Si", "Si", "Si", "Si", "Si", "Si", "Si", "Si", "Si", "Si", "Si", "Si", "Si", "Si", "Si", "Si", "Si", "Si", "Si", "Si", "Si", "Si", "Si", "Si", "Si", "Si", "Si", "Si", "Si", "Si", "Si", "Si", "Si", "Si", "Si", "Si", "Si", "Si", "Si", "Si", "Si", "Si", "Si", "Si", "Si", "Si", "Si", "Si", "Si", "Si", "Si", "Si", "Si", "Si", "Nb", "Si", "Si", "Si", "Si", "Si", "Si", "Ir", "Ir", "Ir", "Ir", "Ir", "Ir", "Ir", "Ir", "Nb", "Nb", "Nb", "Nb", "Nb", "Nb", "Nb", "Nb", "Ir", "Ir", "Ir", "Ir", "Ir", "Ir", "Ir", "Ir", "Nb", "Nb", "Nb", "Nb", "Nb", "Nb", "Nb", "Nb", "Ir", "Ir", "Ir", "Ir", "Ir", "Ir", "Ir", "Ir"], "cartesian_positions_angstrom": [[-9.607, 1.99, -15.418], [-0.979, 4.714, -15.376], [-6.696, 4.713, -15.376], [-3.837, 4.725, -15.356], [-9.608, 4.703, -15.255], [-0.953, 2.0, -15.28], [-6.722, 1.999, -15.279], [-3.838, 2.007, -15.273], [-8.168, 0.64, -13.333], [-11.048, 0.64, -13.332], [-8.177, 3.345, -13.277], [-11.039, 3.346, -13.277], [-2.398, 0.634, -13.232], [-5.278, 0.634, -13.231], [-5.278, 3.379, -13.205], [-2.398, 3.38, -13.204], [-9.608, 1.978, -11.926], [-0.998, 2.012, -11.862], [-6.679, 2.012, -11.863], [-6.945, 4.716, -11.849], [-0.731, 4.716, -11.849], [-3.838, 4.706, -11.818], [-3.837, 1.959, -11.327], [-9.609, 1.176, -9.706], [-7.574, 5.346, -9.629], [-0.105, 5.346, -9.628], [-5.852, 1.485, -9.586], [-1.828, 1.484, -9.584], [-3.84, 0.013, -9.59], [-9.612, 2.627, -7.787], [-7.709, 4.033, -7.695], [-11.514, 4.033, -7.695], [-3.842, 4.126, -7.655], [-5.764, 2.769, -7.647], [-1.92, 2.769, -7.646], [-1.91, 1.358, -5.764], [-9.613, 1.367, -5.787], [-5.777, 1.358, -5.764], [0.023, -0.01, -5.785], [-7.71, -0.01, -5.785], [-3.844, 0.031, -5.742], [0.0, 4.08, -3.846], [-7.693, 4.08, -3.846], [-3.846, 4.08, -3.846], [-9.616, 2.72, -3.846], [-5.77, 2.72, -3.846], [-1.923, 2.72, -3.846], [-9.616, 1.36, -1.923], [-5.77, 1.36, -1.923], [-1.923, 1.36, -1.923], [-7.693, 0.0, -1.923], [-3.846, 0.0, -1.923], [0.0, 0.0, -1.923], [-7.693, 4.08, 0.0], [-3.846, 4.08, 0.0], [0.0, 4.08, 0.0], [-5.77, 2.72, 0.0], [-1.923, 2.72, 0.0], [-9.616, 2.72, 0.0], [-5.77, 1.36, 1.923], [-1.923, 1.36, 1.923], [-9.616, 1.36, 1.923], [-3.846, 0.0, 1.923], [0.0, 0.0, 1.923], [-7.693, 0.0, 1.923], [-3.846, 4.08, 3.846], [0.0, 4.08, 3.846], [-7.693, 4.08, 3.846], [-1.923, 2.72, 3.846], [-9.616, 2.72, 3.846], [-5.77, 2.72, 3.846], [-1.926, 1.363, 5.784], [-9.628, 1.354, 5.762], [-5.763, 1.354, 5.762], [-0.022, -0.013, 5.784], [-7.696, 0.028, 5.742], [-3.83, -0.013, 5.784], [-5.776, 2.764, 7.644], [-9.619, 2.763, 7.644], [-7.697, 4.12, 7.652], [-0.025, 4.026, 7.692], [-3.83, 4.027, 7.692], [-1.928, 2.621, 7.783], [-7.699, 0.006, 9.587], [-5.687, 1.477, 9.58], [-9.711, 1.477, 9.58], [-3.964, 5.34, 9.624], [-11.434, 5.339, 9.624], [-1.929, 1.168, 9.701], [-7.699, 1.949, 11.324], [-7.701, 4.695, 11.811], [-4.594, 4.705, 11.843], [-10.807, 4.706, 11.843], [-10.54, 2.002, 11.857], [-4.86, 2.002, 11.858], [-1.93, 1.968, 11.921], [-6.26, 3.369, 13.2], [-9.141, 3.369, 13.199], [-9.141, 0.623, 13.225], [-6.26, 0.623, 13.225], [-3.362, 3.335, 13.271], [-0.499, 3.335, 13.271], [-0.491, 0.63, 13.327], [-3.371, 0.63, 13.326], [-7.701, 1.997, 15.266], [-10.586, 1.989, 15.273], [-4.816, 1.989, 15.273], [-1.931, 4.693, 15.248], [-7.701, 4.714, 15.351], [-10.56, 4.703, 15.369], [-4.842, 4.703, 15.368], [-1.931, 1.98, 15.41], [-9.138, 3.341, 17.277], [-6.264, 3.341, 17.277], [-3.378, 3.348, 17.279], [-0.484, 3.348, 17.278], [-9.137, 0.639, 17.281], [-6.265, 0.639, 17.282], [-3.379, 0.619, 17.276], [-0.484, 0.619, 17.276], [-7.702, 1.992, 19.262], [-4.79, 1.984, 19.262], [-1.932, 1.974, 19.262], [-10.612, 1.984, 19.262], [-7.701, 4.708, 19.262], [-4.832, 4.703, 19.262], [-1.932, 4.698, 19.262], [-10.57, 4.703, 19.262], [-9.139, 3.341, 21.247], [-6.264, 3.341, 21.247], [-3.379, 3.347, 21.246], [-0.485, 3.347, 21.246], [-9.138, 0.638, 21.242], [-6.266, 0.639, 21.242], [-3.38, 0.619, 21.248], [-0.484, 0.618, 21.248]]}}, {"contact_face": "(100)", "contact_strains_percent": [-0.7, -4.9], "area_angstrom2": 41.8, "formula": "Ir19Nb16Si57", "electron_barrier_eV": 0.73, "hole_barrier_eV": 0.39, "interface_energy_J_per_m2": -0.04, "k_mesh": [4, 4, 1], "largest_force_eV_per_angstrom": 0.299, "relaxation_settled": true, "thickest_mixed_layer_angstrom": 1.8, "contact_atoms": 35, "contact_atoms_over_3.6_angstrom_from_the_semiconductors": 15, "structure_from_the_learned_potential": {"lattice_angstrom": [[3.846, 5.44, 0.0], [-3.846, 5.44, 0.0], [0.755, -0.844, 39.5]], "species": ["Ir", "Ir", "Ir", "Ir", "Nb", "Nb", "Nb", "Nb", "Si", "Ir", "Ir", "Si", "Ir", "Ir", "Si", "Si", "Si", "Si", "Si", "Si", "Si", "Si", "Si", "Si", "Si", "Si", "Si", "Si", "Si", "Si", "Si", "Si", "Si", "Si", "Si", "Si", "Si", "Si", "Si", "Si", "Si", "Si", "Si", "Si", "Si", "Si", "Si", "Si", "Si", "Si", "Si", "Si", "Si", "Si", "Si", "Si", "Si", "Si", "Si", "Si", "Si", "Si", "Si", "Si", "Si", "Ir", "Si", "Si", "Ir", "Si", "Ir", "Si", "Nb", "Nb", "Nb", "Nb", "Ir", "Ir", "Ir", "Ir", "Nb", "Nb", "Nb", "Nb", "Ir", "Ir", "Ir", "Ir", "Nb", "Nb", "Nb", "Nb"], "cartesian_positions_angstrom": [[0.923, 6.869, -18.236], [0.854, 1.44, -18.106], [-3.023, 4.214, -18.03], [0.889, 4.113, -18.016], [-1.291, 2.827, -16.652], [-0.824, 5.566, -16.572], [-0.798, 8.213, -16.527], [-1.294, 0.056, -16.461], [0.737, 1.481, -15.696], [-2.858, 4.527, -15.087], [0.852, 3.886, -15.132], [0.677, 6.47, -14.53], [-1.246, 2.134, -13.976], [-1.634, 6.881, -13.836], [-0.946, 9.152, -13.996], [-0.815, 4.588, -13.563], [0.112, 0.402, -13.127], [-1.898, 2.696, -11.685], [0.027, 4.009, -11.434], [0.026, 9.56, -11.45], [-1.867, 8.07, -11.666], [1.908, 6.826, -9.687], [-0.011, 10.924, -9.556], [0.02, 5.446, -9.593], [-1.894, 6.796, -9.646], [-1.919, 2.73, -7.73], [0.013, 4.082, -7.684], [0.004, 9.53, -7.669], [1.934, 2.721, -7.713], [-1.917, 6.803, -5.779], [1.926, 6.81, -5.787], [-3.845, 5.449, -5.757], [0.005, 5.442, -5.764], [0.0, 9.519, -3.846], [0.0, 4.08, -3.846], [1.923, 2.72, -3.846], [-1.923, 2.72, -3.846], [-1.923, 6.8, -1.923], [1.923, 6.8, -1.923], [-3.846, 5.44, -1.923], [0.0, 5.44, -1.923], [0.0, 9.519, 0.0], [0.0, 4.08, 0.0], [-1.923, 8.159, 0.0], [-1.923, 2.72, 0.0], [-1.923, 6.8, 1.923], [1.923, 6.8, 1.923], [-3.846, 5.44, 1.923], [0.0, 5.44, 1.923], [0.0, 9.519, 3.846], [0.0, 4.08, 3.846], [-1.923, 8.159, 3.846], [-1.923, 2.72, 3.846], [-1.937, 6.799, 5.795], [1.929, 6.805, 5.771], [-3.857, 5.43, 5.761], [0.002, 5.464, 5.76], [-0.018, 9.493, 7.662], [0.012, 4.089, 7.66], [-1.922, 2.728, 7.689], [-1.936, 8.121, 7.761], [-0.042, 10.841, 9.558], [2.075, 7.022, 9.755], [-0.133, 5.005, 9.809], [-2.014, 6.882, 9.837], [0.139, 6.836, 11.148], [-0.493, 3.104, 11.122], [-0.29, 9.286, 11.304], [1.642, 2.574, 11.949], [1.781, 6.245, 12.687], [-2.267, 3.35, 12.7], [-2.18, 5.77, 12.893], [0.011, 4.587, 13.728], [-0.551, 10.077, 13.938], [-0.136, 1.959, 13.978], [-0.344, 7.346, 14.014], [-2.199, 3.314, 15.439], [-2.193, 6.001, 15.484], [1.566, 6.043, 15.512], [1.611, 3.301, 15.58], [-0.281, 7.418, 17.011], [-0.27, 10.122, 16.929], [-0.311, 1.925, 16.974], [-0.314, 4.663, 16.93], [1.621, 6.018, 18.419], [-2.217, 3.319, 18.468], [-2.211, 6.021, 18.446], [1.637, 3.312, 18.474], [-0.299, 7.368, 19.97], [-0.289, 10.104, 19.933], [-0.284, 1.97, 19.895], [-0.296, 4.666, 19.954]]}, "structure_relaxed_in_r2scan": {"lattice_angstrom": [[3.846, 5.44, 0.0], [-3.846, 5.44, 0.0], [0.755, -0.8, 39.386]], "species": ["Ir", "Ir", "Ir", "Ir", "Nb", "Nb", "Nb", "Nb", "Si", "Ir", "Ir", "Si", "Ir", "Ir", "Si", "Si", "Si", "Si", "Si", "Si", "Si", "Si", "Si", "Si", "Si", "Si", "Si", "Si", "Si", "Si", "Si", "Si", "Si", "Si", "Si", "Si", "Si", "Si", "Si", "Si", "Si", "Si", "Si", "Si", "Si", "Si", "Si", "Si", "Si", "Si", "Si", "Si", "Si", "Si", "Si", "Si", "Si", "Si", "Si", "Si", "Si", "Si", "Si", "Si", "Si", "Ir", "Si", "Si", "Ir", "Si", "Ir", "Si", "Nb", "Nb", "Nb", "Nb", "Ir", "Ir", "Ir", "Ir", "Nb", "Nb", "Nb", "Nb", "Ir", "Ir", "Ir", "Ir", "Nb", "Nb", "Nb", "Nb"], "cartesian_positions_angstrom": [[0.936, 6.835, -18.142], [0.865, 1.413, -18.048], [-3.023, 4.209, -18.001], [0.865, 4.099, -17.983], [-1.285, 2.834, -16.618], [-0.882, 5.574, -16.589], [-0.822, 8.23, -16.483], [-1.264, 0.055, -16.454], [0.737, 1.508, -15.626], [-2.892, 4.543, -15.07], [0.841, 3.942, -15.121], [0.712, 6.341, -14.446], [-1.285, 2.106, -13.949], [-1.58, 6.84, -13.806], [-0.949, 9.114, -13.962], [-0.83, 4.535, -13.524], [0.115, 0.399, -13.131], [-1.926, 2.679, -11.659], [-0.001, 3.964, -11.389], [0.003, 9.568, -11.431], [-1.875, 8.064, -11.659], [1.891, 6.812, -9.669], [-0.009, 10.943, -9.539], [0.018, 5.428, -9.565], [-1.88, 6.8, -9.638], [-1.928, 2.727, -7.731], [0.006, 4.069, -7.671], [0.003, 9.536, -7.663], [1.938, 2.722, -7.707], [-1.918, 6.803, -5.777], [1.916, 6.811, -5.788], [-3.849, 5.453, -5.754], [0.002, 5.435, -5.762], [0.0, 9.519, -3.846], [0.0, 4.08, -3.846], [1.923, 2.72, -3.846], [-1.923, 2.72, -3.846], [-1.923, 6.8, -1.923], [1.923, 6.8, -1.923], [-3.846, 5.44, -1.923], [0.0, 5.44, -1.923], [0.0, 9.519, 0.0], [0.0, 4.08, 0.0], [-1.923, 8.159, 0.0], [-1.923, 2.72, 0.0], [-1.923, 6.8, 1.923], [1.923, 6.8, 1.923], [-3.846, 5.44, 1.923], [0.0, 5.44, 1.923], [0.0, 9.519, 3.846], [0.0, 4.08, 3.846], [-1.923, 8.159, 3.846], [-1.923, 2.72, 3.846], [-1.933, 6.802, 5.794], [1.937, 6.803, 5.762], [-3.849, 5.426, 5.758], [0.008, 5.47, 5.748], [-0.011, 9.492, 7.656], [0.019, 4.09, 7.638], [-1.91, 2.732, 7.669], [-1.932, 8.121, 7.762], [-0.033, 10.838, 9.559], [2.093, 7.028, 9.725], [-0.138, 5.001, 9.795], [-2.025, 6.921, 9.846], [0.146, 6.849, 11.104], [-0.454, 3.103, 11.144], [-0.289, 9.282, 11.289], [1.652, 2.542, 11.972], [1.813, 6.244, 12.601], [-2.269, 3.333, 12.678], [-2.228, 5.758, 12.91], [0.024, 4.584, 13.645], [-0.601, 10.032, 13.876], [-0.207, 1.946, 14.038], [-0.303, 7.295, 13.977], [-2.23, 3.319, 15.391], [-2.191, 5.99, 15.456], [1.568, 6.038, 15.492], [1.62, 3.286, 15.524], [-0.284, 7.41, 16.975], [-0.291, 10.174, 16.824], [-0.329, 1.945, 17.013], [-0.328, 4.636, 16.819], [1.558, 6.016, 18.361], [-2.264, 3.334, 18.381], [-2.202, 6.024, 18.397], [1.701, 3.32, 18.409], [-0.312, 7.361, 20.005], [-0.289, 10.143, 19.847], [-0.291, 1.973, 19.859], [-0.303, 4.655, 19.837]]}}, {"contact_face": "(100)", "contact_strains_percent": [1.4, -6.9], "area_angstrom2": 83.7, "formula": "Ir42Nb32Si112", "electron_barrier_eV": 0.62, "hole_barrier_eV": 0.5, "interface_energy_J_per_m2": -0.21, "k_mesh": [4, 4, 1], "largest_force_eV_per_angstrom": 0.108, "relaxation_settled": true, "thickest_mixed_layer_angstrom": 1.0, "contact_atoms": 74, "contact_atoms_over_3.6_angstrom_from_the_semiconductors": 40, "structure_from_the_learned_potential": {"lattice_angstrom": [[-7.693, 0.0, 0.0], [-3.846, -10.879, 0.0], [-1.879, 3.717, 40.313]], "species": ["Ir", "Ir", "Ir", "Ir", "Ir", "Ir", "Ir", "Ir", "Nb", "Nb", "Nb", "Nb", "Nb", "Nb", "Nb", "Nb", "Ir", "Ir", "Ir", "Ir", "Ir", "Ir", "Ir", "Ir", "Si", "Si", "Si", "Si", "Si", "Si", "Si", "Si", "Ir", "Ir", "Si", "Si", "Si", "Si", "Si", "Si", "Si", "Si", "Si", "Si", "Si", "Si", "Si", "Si", "Si", "Si", "Si", "Si", "Si", "Si", "Si", "Si", "Si", "Si", "Si", "Si", "Si", "Si", "Si", "Si", "Si", "Si", "Si", "Si", "Si", "Si", "Si", "Si", "Si", "Si", "Si", "Si", "Si", "Si", "Si", "Si", "Si", "Si", "Si", "Si", "Si", "Si", "Si", "Si", "Si", "Si", "Si", "Si", "Si", "Si", "Si", "Si", "Si", "Si", "Si", "Si", "Si", "Si", "Si", "Si", "Si", "Si", "Si", "Si", "Si", "Si", "Si", "Si", "Si", "Si", "Si", "Si", "Si", "Si", "Si", "Si", "Si", "Si", "Si", "Si", "Si", "Si", "Si", "Si", "Si", "Si", "Si", "Si", "Si", "Si", "Si", "Si", "Si", "Si", "Ir", "Ir", "Ir", "Ir", "Ir", "Ir", "Ir", "Ir", "Nb", "Nb", "Nb", "Nb", "Nb", "Nb", "Nb", "Nb", "Ir", "Ir", "Ir", "Ir", "Ir", "Ir", "Ir", "Ir", "Nb", "Nb", "Nb", "Nb", "Nb", "Nb", "Nb", "Nb", "Ir", "Ir", "Ir", "Ir", "Ir", "Ir", "Ir", "Ir", "Nb", "Nb", "Nb", "Nb", "Nb", "Nb", "Nb", "Nb"], "cartesian_positions_angstrom": [[-2.475, -6.342, -18.217], [-9.196, -9.06, -18.198], [-3.436, -3.615, -18.202], [-8.234, -2.455, -18.218], [-4.379, -0.897, -18.144], [-7.291, -5.19, -18.196], [-6.328, -7.906, -18.176], [-5.368, -10.634, -18.153], [-3.931, -8.485, -17.09], [-4.901, -5.718, -17.081], [-5.854, -3.03, -17.036], [-6.807, -0.325, -17.026], [-9.166, -4.356, -16.395], [-2.437, -1.712, -16.327], [-7.233, -9.833, -16.296], [-8.19, -7.114, -16.297], [-2.978, -6.541, -15.42], [-9.672, -9.27, -15.408], [-3.971, -3.865, -15.292], [-4.928, -1.149, -15.274], [-7.644, -2.197, -15.244], [-5.709, -7.605, -15.251], [-6.685, -4.923, -15.194], [-4.739, -10.344, -15.156], [-3.812, -8.433, -14.022], [-2.786, -0.492, -14.033], [-8.781, -5.489, -14.024], [-1.956, -3.144, -13.957], [-4.764, -5.702, -13.899], [-5.785, -3.071, -13.884], [-6.841, -0.374, -13.744], [-7.144, -8.368, -13.511], [-8.458, -10.274, -13.105], [-9.512, -7.484, -13.027], [-3.845, -6.623, -11.872], [-1.96, -2.412, -11.685], [-7.602, -1.219, -11.594], [-5.738, -2.623, -11.544], [-5.734, -8.073, -11.566], [-3.956, -1.069, -11.518], [-7.788, -6.962, -11.335], [-8.981, -8.956, -11.265], [-1.966, -3.948, -9.786], [-3.809, -5.424, -9.788], [-5.753, -4.1, -9.717], [-7.759, -5.342, -9.67], [-5.757, -9.477, -9.64], [-0.032, -0.019, -9.579], [-3.787, -0.022, -9.433], [-9.627, -9.687, -9.251], [-3.837, -6.735, -7.775], [-5.759, -2.755, -7.738], [-7.688, -6.73, -7.725], [-1.915, -2.784, -7.71], [-5.76, -8.102, -7.729], [-7.706, -1.414, -7.693], [-9.613, -8.079, -7.604], [-3.808, -1.43, -7.605], [-9.62, -9.516, -5.745], [-5.763, -9.493, -5.797], [-5.764, -4.075, -5.78], [-1.915, -4.105, -5.767], [-7.678, -5.436, -5.761], [-3.85, -5.439, -5.79], [-3.838, 0.01, -5.752], [-0.006, -0.008, -5.785], [-7.693, -6.8, -3.846], [-3.846, -6.8, -3.846], [-3.846, -1.36, -3.846], [-7.693, -1.36, -3.846], [-5.77, -2.72, -3.846], [-1.923, -2.72, -3.846], [-5.77, -8.159, -3.846], [-9.616, -8.159, -3.846], [-5.77, -4.08, -1.923], [-1.923, -4.08, -1.923], [-5.77, -9.519, -1.923], [-9.616, -9.519, -1.923], [-3.846, 0.0, -1.923], [0.0, 0.0, -1.923], [-3.846, -5.44, -1.923], [-7.693, -5.44, -1.923], [-3.846, -1.36, 0.0], [-7.693, -1.36, 0.0], [-3.846, -6.8, 0.0], [-7.693, -6.8, 0.0], [-5.77, -8.159, 0.0], [-9.616, -8.159, 0.0], [-1.923, -2.72, 0.0], [-5.77, -2.72, 0.0], [-5.77, -9.519, 1.923], [-9.616, -9.519, 1.923], [-1.923, -4.08, 1.923], [-5.77, -4.08, 1.923], [-3.846, -5.44, 1.923], [-7.693, -5.44, 1.923], [0.0, 0.0, 1.923], [-3.846, 0.0, 1.923], [-3.846, -6.8, 3.846], [-7.693, -6.8, 3.846], [-7.693, -1.36, 3.846], [-3.846, -1.36, 3.846], [-1.923, -2.72, 3.846], [-5.77, -2.72, 3.846], [-9.616, -8.159, 3.846], [-5.77, -8.159, 3.846], [-1.891, -4.098, 5.752], [-5.742, -4.083, 5.776], [-9.658, -9.517, 5.767], [-5.801, -9.516, 5.784], [-0.035, -0.002, 5.776], [-3.887, 0.014, 5.752], [-7.659, -5.447, 5.769], [-3.822, -5.448, 5.787], [-3.836, -1.388, 7.632], [-1.947, -2.698, 7.631], [-7.722, -6.816, 7.688], [-9.603, -8.155, 7.69], [-7.669, -1.359, 7.706], [-3.879, -6.809, 7.726], [-5.751, -8.16, 7.725], [-5.804, -2.73, 7.707], [-3.456, -0.038, 9.492], [-2.328, -4.054, 9.488], [-8.145, -5.439, 9.543], [-9.181, -9.535, 9.544], [-11.156, -10.868, 9.602], [-6.166, -4.108, 9.6], [-5.37, -9.517, 9.624], [-4.26, -5.458, 9.632], [-8.982, -6.078, 11.695], [-8.35, -8.9, 11.699], [-2.345, -3.352, 11.73], [-3.449, -0.738, 11.735], [-4.57, -8.673, 11.768], [-5.084, -6.305, 11.77], [-6.286, -3.212, 11.788], [-7.203, -0.886, 11.791], [-10.079, -7.98, 13.026], [-7.263, -6.994, 13.031], [-3.214, -5.27, 13.016], [-6.432, -9.702, 13.035], [-4.253, -2.582, 13.069], [-1.547, -1.511, 13.072], [-9.131, -10.758, 13.112], [-8.209, -4.214, 13.108], [-5.735, -4.793, 14.085], [-3.91, -10.182, 14.088], [-4.824, -7.487, 14.171], [-6.747, -2.048, 14.178], [-9.135, -6.136, 14.805], [-8.218, -8.833, 14.813], [-2.405, -3.422, 14.849], [-3.403, -0.677, 14.857], [-6.736, -6.703, 15.977], [-10.611, -8.279, 15.982], [-4.821, -2.844, 15.99], [-0.981, -1.257, 15.988], [-5.784, -9.421, 15.986], [-3.864, -5.557, 15.986], [-7.689, -3.994, 15.996], [-5.808, -0.11, 16.005], [-2.408, -3.41, 17.495], [-6.748, -2.062, 17.696], [-3.388, -0.684, 17.5], [-4.825, -7.484, 17.701], [-9.147, -6.142, 17.477], [-5.772, -4.784, 17.704], [-3.879, -10.201, 17.7], [-8.191, -8.85, 17.481], [-4.571, -2.729, 19.052], [-1.22, -1.367, 19.057], [-5.553, -0.008, 19.054], [-6.996, -6.819, 19.057], [-3.595, -5.448, 19.063], [-7.957, -4.103, 19.051], [-6.034, -9.522, 19.071], [-10.352, -8.168, 19.058], [-2.414, -3.414, 20.424], [-6.748, -2.061, 20.592], [-3.391, -0.683, 20.408], [-4.818, -7.48, 20.621], [-9.144, -6.142, 20.44], [-5.785, -4.779, 20.586], [-3.864, -10.206, 20.62], [-8.211, -8.84, 20.422]]}, "structure_relaxed_in_r2scan": {"lattice_angstrom": [[-7.693, 0.0, 0.0], [-3.846, -10.879, 0.0], [-1.919, 3.726, 40.316]], "species": ["Ir", "Ir", "Ir", "Ir", "Ir", "Ir", "Ir", "Ir", "Nb", "Nb", "Nb", "Nb", "Nb", "Nb", "Nb", "Nb", "Ir", "Ir", "Ir", "Ir", "Ir", "Ir", "Ir", "Ir", "Si", "Si", "Si", "Si", "Si", "Si", "Si", "Si", "Ir", "Ir", "Si", "Si", "Si", "Si", "Si", "Si", "Si", "Si", "Si", "Si", "Si", "Si", "Si", "Si", "Si", "Si", "Si", "Si", "Si", "Si", "Si", "Si", "Si", "Si", "Si", "Si", "Si", "Si", "Si", "Si", "Si", "Si", "Si", "Si", "Si", "Si", "Si", "Si", "Si", "Si", "Si", "Si", "Si", "Si", "Si", "Si", "Si", "Si", "Si", "Si", "Si", "Si", "Si", "Si", "Si", "Si", "Si", "Si", "Si", "Si", "Si", "Si", "Si", "Si", "Si", "Si", "Si", "Si", "Si", "Si", "Si", "Si", "Si", "Si", "Si", "Si", "Si", "Si", "Si", "Si", "Si", "Si", "Si", "Si", "Si", "Si", "Si", "Si", "Si", "Si", "Si", "Si", "Si", "Si", "Si", "Si", "Si", "Si", "Si", "Si", "Si", "Si", "Si", "Si", "Ir", "Ir", "Ir", "Ir", "Ir", "Ir", "Ir", "Ir", "Nb", "Nb", "Nb", "Nb", "Nb", "Nb", "Nb", "Nb", "Ir", "Ir", "Ir", "Ir", "Ir", "Ir", "Ir", "Ir", "Nb", "Nb", "Nb", "Nb", "Nb", "Nb", "Nb", "Nb", "Ir", "Ir", "Ir", "Ir", "Ir", "Ir", "Ir", "Ir", "Nb", "Nb", "Nb", "Nb", "Nb", "Nb", "Nb", "Nb"], "cartesian_positions_angstrom": [[-2.49, -6.371, -18.189], [-9.192, -9.083, -18.166], [-3.458, -3.666, -18.168], [-8.201, -2.473, -18.171], [-4.382, -0.936, -18.14], [-7.26, -5.196, -18.163], [-6.328, -7.939, -18.129], [-5.347, -10.663, -18.111], [-3.916, -8.517, -17.11], [-4.887, -5.766, -17.095], [-5.842, -3.053, -17.045], [-6.778, -0.343, -17.055], [-9.168, -4.375, -16.337], [-2.451, -1.754, -16.273], [-7.239, -9.879, -16.23], [-8.191, -7.134, -16.243], [-2.976, -6.586, -15.404], [-9.694, -9.306, -15.412], [-3.997, -3.902, -15.255], [-4.964, -1.186, -15.247], [-7.644, -2.235, -15.223], [-5.709, -7.651, -15.226], [-6.688, -4.966, -15.197], [-4.747, -10.386, -15.144], [-3.808, -8.479, -14.023], [-2.792, -0.517, -14.003], [-8.723, -5.5, -13.989], [-1.984, -3.164, -13.967], [-4.779, -5.74, -13.898], [-5.805, -3.119, -13.874], [-6.848, -0.414, -13.752], [-7.171, -8.347, -13.511], [-8.443, -10.281, -13.104], [-9.546, -7.44, -13.015], [-3.907, -6.652, -11.875], [-1.966, -2.444, -11.692], [-7.593, -1.253, -11.609], [-5.731, -2.673, -11.555], [-5.799, -8.065, -11.532], [-3.965, -1.098, -11.501], [-7.831, -6.92, -11.319], [-8.982, -8.931, -11.284], [-1.994, -3.955, -9.777], [-3.821, -5.465, -9.786], [-5.752, -4.116, -9.707], [-7.776, -5.326, -9.648], [-5.765, -9.505, -9.648], [-0.037, -0.036, -9.604], [-3.795, -0.041, -9.434], [-9.639, -9.687, -9.28], [-3.847, -6.753, -7.767], [-5.768, -2.754, -7.744], [-7.7, -6.742, -7.728], [-1.929, -2.782, -7.71], [-5.77, -8.117, -7.748], [-7.718, -1.416, -7.705], [-9.621, -8.094, -7.613], [-3.82, -1.43, -7.594], [-9.629, -9.516, -5.746], [-5.77, -9.492, -5.801], [-5.773, -4.073, -5.784], [-1.92, -4.107, -5.768], [-7.684, -5.443, -5.766], [-3.856, -5.441, -5.793], [-3.846, 0.013, -5.749], [-0.012, -0.011, -5.794], [-7.693, -6.8, -3.846], [-3.846, -6.8, -3.846], [-3.846, -1.36, -3.846], [-7.693, -1.36, -3.846], [-5.77, -2.72, -3.846], [-1.923, -2.72, -3.846], [-5.77, -8.159, -3.846], [-9.616, -8.159, -3.846], [-5.77, -4.08, -1.923], [-1.923, -4.08, -1.923], [-5.77, -9.519, -1.923], [-9.616, -9.519, -1.923], [-3.846, 0.0, -1.923], [0.0, 0.0, -1.923], [-3.846, -5.44, -1.923], [-7.693, -5.44, -1.923], [-3.846, -1.36, 0.0], [-7.693, -1.36, 0.0], [-3.846, -6.8, 0.0], [-7.693, -6.8, 0.0], [-5.77, -8.159, 0.0], [-9.616, -8.159, 0.0], [-1.923, -2.72, 0.0], [-5.77, -2.72, 0.0], [-5.77, -9.519, 1.923], [-9.616, -9.519, 1.923], [-1.923, -4.08, 1.923], [-5.77, -4.08, 1.923], [-3.846, -5.44, 1.923], [-7.693, -5.44, 1.923], [0.0, 0.0, 1.923], [-3.846, 0.0, 1.923], [-3.846, -6.8, 3.846], [-7.693, -6.8, 3.846], [-7.693, -1.36, 3.846], [-3.846, -1.36, 3.846], [-1.923, -2.72, 3.846], [-5.77, -2.72, 3.846], [-9.616, -8.159, 3.846], [-5.77, -8.159, 3.846], [-1.872, -4.111, 5.736], [-5.727, -4.091, 5.77], [-9.652, -9.498, 5.772], [-5.787, -9.503, 5.803], [-0.02, 0.013, 5.77], [-3.882, 0.034, 5.744], [-7.639, -5.453, 5.764], [-3.807, -5.456, 5.811], [-3.828, -1.39, 7.594], [-1.92, -2.675, 7.574], [-7.702, -6.806, 7.685], [-9.588, -8.148, 7.7], [-7.646, -1.349, 7.69], [-3.85, -6.78, 7.794], [-5.726, -8.143, 7.756], [-5.786, -2.738, 7.694], [-3.456, -0.087, 9.478], [-2.279, -3.971, 9.453], [-8.123, -5.412, 9.518], [-9.168, -9.548, 9.534], [-11.149, -10.882, 9.604], [-6.135, -4.09, 9.603], [-5.386, -9.54, 9.646], [-4.182, -5.408, 9.733], [-8.979, -6.126, 11.61], [-8.352, -8.9, 11.662], [-2.328, -3.291, 11.664], [-3.481, -0.755, 11.703], [-4.579, -8.673, 11.789], [-5.176, -6.379, 11.787], [-6.313, -3.202, 11.778], [-7.222, -0.888, 11.793], [-10.1, -8.034, 12.955], [-7.311, -6.98, 12.994], [-3.236, -5.278, 12.782], [-6.463, -9.709, 12.969], [-4.272, -2.598, 13.005], [-1.569, -1.508, 13.043], [-9.149, -10.77, 13.072], [-8.234, -4.236, 13.027], [-5.764, -4.789, 14.069], [-3.92, -10.216, 14.086], [-4.846, -7.504, 14.188], [-6.773, -2.066, 14.151], [-9.234, -6.15, 14.693], [-8.255, -8.827, 14.766], [-2.448, -3.489, 14.736], [-3.421, -0.696, 14.815], [-6.781, -6.727, 15.975], [-10.664, -8.298, 16.017], [-4.87, -2.868, 15.998], [-1.0, -1.277, 16.015], [-5.809, -9.438, 16.008], [-3.926, -5.574, 15.997], [-7.729, -4.028, 15.973], [-5.855, -0.133, 16.022], [-2.484, -3.371, 17.347], [-6.785, -2.137, 17.744], [-3.432, -0.707, 17.418], [-4.866, -7.447, 17.776], [-9.204, -6.156, 17.307], [-5.826, -4.811, 17.771], [-3.902, -10.204, 17.758], [-8.218, -8.933, 17.373], [-4.525, -2.723, 19.075], [-1.342, -1.425, 19.037], [-5.522, -0.011, 19.059], [-7.192, -6.896, 19.014], [-3.489, -5.392, 19.075], [-8.163, -4.199, 19.009], [-6.141, -9.561, 19.039], [-10.238, -8.111, 19.055], [-2.451, -3.375, 20.557], [-6.798, -2.112, 20.537], [-3.418, -0.675, 20.505], [-4.865, -7.472, 20.555], [-9.164, -6.167, 20.589], [-5.844, -4.81, 20.526], [-3.896, -10.202, 20.573], [-8.208, -8.913, 20.538]]}}, {"contact_face": "(110)", "contact_strains_percent": [3.9, -3.5], "area_angstrom2": 62.8, "formula": "Ir30Nb25Si82", "electron_barrier_eV": 0.54, "hole_barrier_eV": 0.58, "interface_energy_J_per_m2": 0.46, "rough_electron_barriers_at_the_semiconductors_upper_and_lower_faces_from_the_field_in_its_middle_eV": [0.75, 0.33], "k_mesh": [6, 2, 1], "largest_force_eV_per_angstrom": 0.087, "relaxation_settled": true, "thickest_mixed_layer_angstrom": 2.4, "contact_atoms": 55, "contact_atoms_over_3.6_angstrom_from_the_semiconductors": 28, "structure_from_the_learned_potential": {"lattice_angstrom": [[0.0, 5.44, 0.0], [-11.539, 0.0, 0.0], [3.253, -1.064, 39.615]], "species": ["Ir", "Ir", "Ir", "Ir", "Nb", "Nb", "Nb", "Nb", "Si", "Si", "Ir", "Nb", "Nb", "Ir", "Nb", "Ir", "Si", "Si", "Si", "Si", "Ir", "Si", "Si", "Si", "Si", "Si", "Si", "Si", "Si", "Si", "Si", "Si", "Si", "Si", "Si", "Si", "Si", "Si", "Si", "Si", "Si", "Si", "Si", "Si", "Si", "Si", "Si", "Si", "Si", "Si", "Si", "Si", "Si", "Si", "Si", "Si", "Si", "Si", "Si", "Si", "Si", "Si", "Si", "Si", "Si", "Si", "Si", "Si", "Si", "Si", "Si", "Si", "Si", "Si", "Si", "Si", "Si", "Si", "Si", "Si", "Si", "Si", "Si", "Si", "Si", "Si", "Si", "Si", "Si", "Si", "Si", "Ir", "Si", "Si", "Si", "Si", "Si", "Si", "Ir", "Ir", "Ir", "Ir", "Nb", "Ir", "Nb", "Nb", "Nb", "Nb", "Ir", "Nb", "Ir", "Ir", "Ir", "Nb", "Nb", "Nb", "Nb", "Ir", "Ir", "Ir", "Ir", "Nb", "Nb", "Nb", "Nb", "Ir", "Ir", "Ir", "Ir", "Nb", "Nb", "Nb", "Nb", "Ir", "Ir", "Ir", "Ir"], "cartesian_positions_angstrom": [[-8.979, 3.985, -14.223], [-0.586, 0.754, -14.058], [-3.538, 3.436, -14.032], [-6.57, 0.538, -14.145], [-3.752, 0.708, -14.096], [-9.318, 1.35, -14.04], [-0.365, 3.566, -13.935], [-6.497, 3.059, -13.736], [-2.021, 2.086, -12.614], [-10.222, 4.977, -12.428], [-5.1, 4.705, -12.118], [-2.32, 4.86, -11.901], [-7.714, 0.318, -11.815], [-8.888, 2.828, -11.74], [-4.347, 2.054, -11.544], [-11.57, 1.318, -11.342], [-0.154, 3.571, -11.202], [-6.723, 3.292, -10.988], [-2.163, 1.893, -10.101], [-4.116, 5.266, -9.953], [-9.994, 4.804, -9.972], [-9.642, 1.692, -9.833], [-0.902, 5.207, -9.657], [-5.976, 1.407, -9.525], [-7.635, 5.055, -9.378], [-9.601, 2.749, -7.734], [-1.923, 2.784, -7.851], [-3.876, 4.133, -7.802], [-11.493, 4.177, -7.755], [-5.713, 2.657, -7.564], [-7.622, 3.949, -7.402], [-1.937, 1.414, -5.858], [-9.656, 1.375, -5.789], [-5.724, 1.305, -5.696], [-0.031, 0.028, -5.779], [-7.709, 0.057, -5.688], [-3.814, -0.021, -5.805], [0.0, 4.08, -3.846], [-7.693, 4.08, -3.846], [-3.846, 4.08, -3.846], [-9.616, 2.72, -3.846], [-5.77, 2.72, -3.846], [-1.923, 2.72, -3.846], [-9.616, 1.36, -1.923], [-5.77, 1.36, -1.923], [-1.923, 1.36, -1.923], [-7.693, 0.0, -1.923], [-3.846, 0.0, -1.923], [0.0, 0.0, -1.923], [-7.693, 4.08, 0.0], [-3.846, 4.08, 0.0], [0.0, 4.08, 0.0], [-5.77, 2.72, 0.0], [-1.923, 2.72, 0.0], [-9.616, 2.72, 0.0], [-5.77, 1.36, 1.923], [-1.923, 1.36, 1.923], [-9.616, 1.36, 1.923], [-3.846, 0.0, 1.923], [0.0, 0.0, 1.923], [-7.693, 0.0, 1.923], [-3.846, 4.08, 3.846], [0.0, 4.08, 3.846], [-7.693, 4.08, 3.846], [-1.923, 2.72, 3.846], [-9.616, 2.72, 3.846], [-5.77, 2.72, 3.846], [-1.942, 1.364, 5.792], [-9.621, 1.349, 5.748], [-5.757, 1.365, 5.784], [-0.02, 0.005, 5.761], [-7.683, 0.007, 5.755], [-3.85, -0.017, 5.791], [-9.628, 2.738, 7.637], [-0.033, 4.064, 7.662], [-7.684, 4.069, 7.655], [-5.762, 2.711, 7.733], [-3.841, 4.092, 7.753], [-1.938, 2.698, 7.756], [-9.653, 1.314, 9.5], [-7.73, 5.427, 9.563], [-0.025, 5.408, 9.588], [-3.838, 0.039, 9.69], [-5.788, 1.353, 9.687], [-1.906, 1.392, 9.752], [-7.792, 3.983, 11.4], [-9.673, 2.494, 11.498], [-11.401, 4.126, 11.554], [-5.794, 2.794, 11.581], [-3.814, 4.119, 11.609], [-1.894, 2.776, 11.735], [-10.334, 0.553, 12.817], [-8.269, 5.02, 13.415], [-3.199, 5.193, 13.66], [-0.846, 5.43, 13.74], [-6.062, 2.195, 13.832], [-2.331, 2.102, 14.088], [-9.279, 1.957, 14.405], [-11.55, 1.773, 15.076], [-7.322, 0.807, 15.22], [-4.387, 1.204, 15.193], [-7.613, 3.542, 15.205], [-10.359, 4.389, 15.239], [-1.656, 3.951, 15.38], [-4.612, 3.922, 15.431], [-8.837, 2.177, 17.204], [-0.305, 0.21, 17.225], [-2.868, 2.26, 17.24], [-5.994, 2.412, 17.243], [-6.134, 5.16, 17.31], [-3.203, 5.069, 17.324], [-9.038, 4.982, 17.354], [-0.046, 2.925, 17.416], [-7.403, 1.016, 19.358], [-4.553, 3.769, 19.303], [-1.59, 1.139, 19.384], [-10.337, 3.908, 19.504], [-7.513, 3.706, 19.331], [-4.523, 1.097, 19.322], [-1.673, 3.878, 19.385], [-10.3, 1.161, 19.365], [-6.083, 5.253, 21.347], [-3.01, 2.427, 21.33], [-0.309, 5.235, 21.532], [-8.801, 2.427, 21.513], [-5.95, 2.516, 21.391], [-3.161, 5.176, 21.402], [-0.145, 2.493, 21.469], [-8.925, 5.178, 21.435], [-4.52, 3.886, 23.314], [-1.741, 1.079, 23.492], [-10.306, 3.786, 23.554], [-7.435, 1.219, 23.485], [-4.578, 1.145, 23.449], [-1.699, 3.734, 23.499], [-10.308, 1.082, 23.581], [-7.432, 3.93, 23.478]]}, "structure_relaxed_in_r2scan": {"lattice_angstrom": [[0.0, 5.44, 0.0], [-11.539, 0.0, 0.0], [3.098, -1.087, 39.518]], "species": ["Ir", "Ir", "Ir", "Ir", "Nb", "Nb", "Nb", "Nb", "Si", "Si", "Ir", "Nb", "Nb", "Ir", "Nb", "Ir", "Si", "Si", "Si", "Si", "Ir", "Si", "Si", "Si", "Si", "Si", "Si", "Si", "Si", "Si", "Si", "Si", "Si", "Si", "Si", "Si", "Si", "Si", "Si", "Si", "Si", "Si", "Si", "Si", "Si", "Si", "Si", "Si", "Si", "Si", "Si", "Si", "Si", "Si", "Si", "Si", "Si", "Si", "Si", "Si", "Si", "Si", "Si", "Si", "Si", "Si", "Si", "Si", "Si", "Si", "Si", "Si", "Si", "Si", "Si", "Si", "Si", "Si", "Si", "Si", "Si", "Si", "Si", "Si", "Si", "Si", "Si", "Si", "Si", "Si", "Si", "Ir", "Si", "Si", "Si", "Si", "Si", "Si", "Ir", "Ir", "Ir", "Ir", "Nb", "Ir", "Nb", "Nb", "Nb", "Nb", "Ir", "Nb", "Ir", "Ir", "Ir", "Nb", "Nb", "Nb", "Nb", "Ir", "Ir", "Ir", "Ir", "Nb", "Nb", "Nb", "Nb", "Ir", "Ir", "Ir", "Ir", "Nb", "Nb", "Nb", "Nb", "Ir", "Ir", "Ir", "Ir"], "cartesian_positions_angstrom": [[-8.93, 3.921, -14.254], [-0.427, 0.815, -14.024], [-3.32, 3.479, -13.999], [-6.342, 0.68, -14.129], [-3.583, 0.705, -14.162], [-9.099, 1.348, -14.077], [-0.294, 3.636, -13.96], [-6.354, 3.242, -13.873], [-1.956, 2.086, -12.616], [-10.152, 5.103, -12.525], [-4.965, 4.73, -12.131], [-2.262, 4.911, -11.83], [-7.594, 0.495, -11.817], [-8.704, 2.941, -11.746], [-4.373, 1.925, -11.67], [-11.623, 1.409, -11.273], [-0.037, 3.672, -11.24], [-6.572, 3.365, -11.031], [-2.203, 1.813, -10.071], [-4.09, 5.278, -9.94], [-9.825, 4.961, -10.169], [-9.64, 1.847, -9.893], [-0.733, 5.249, -9.621], [-5.933, 1.429, -9.569], [-7.566, 5.05, -9.424], [-9.681, 2.74, -7.722], [-2.023, 2.704, -7.821], [-3.923, 4.125, -7.805], [-11.627, 4.104, -7.691], [-5.78, 2.666, -7.583], [-7.696, 3.957, -7.431], [-1.984, 1.385, -5.824], [-9.687, 1.363, -5.788], [-5.751, 1.309, -5.707], [-0.072, 0.012, -5.766], [-7.733, 0.05, -5.701], [-3.854, -0.039, -5.802], [0.0, 4.08, -3.846], [-7.693, 4.08, -3.846], [-3.846, 4.08, -3.846], [-9.616, 2.72, -3.846], [-5.77, 2.72, -3.846], [-1.923, 2.72, -3.846], [-9.616, 1.36, -1.923], [-5.77, 1.36, -1.923], [-1.923, 1.36, -1.923], [-7.693, 0.0, -1.923], [-3.846, 0.0, -1.923], [0.0, 0.0, -1.923], [-7.693, 4.08, 0.0], [-3.846, 4.08, 0.0], [0.0, 4.08, 0.0], [-5.77, 2.72, 0.0], [-1.923, 2.72, 0.0], [-9.616, 2.72, 0.0], [-5.77, 1.36, 1.923], [-1.923, 1.36, 1.923], [-9.616, 1.36, 1.923], [-3.846, 0.0, 1.923], [0.0, 0.0, 1.923], [-7.693, 0.0, 1.923], [-3.846, 4.08, 3.846], [0.0, 4.08, 3.846], [-7.693, 4.08, 3.846], [-1.923, 2.72, 3.846], [-9.616, 2.72, 3.846], [-5.77, 2.72, 3.846], [-1.931, 1.363, 5.796], [-9.613, 1.35, 5.757], [-5.748, 1.364, 5.789], [-0.009, 0.001, 5.769], [-7.676, 0.005, 5.761], [-3.838, -0.019, 5.795], [-9.613, 2.73, 7.656], [-0.016, 4.062, 7.678], [-7.669, 4.065, 7.663], [-5.747, 2.709, 7.738], [-3.825, 4.087, 7.757], [-1.919, 2.695, 7.758], [-9.627, 1.303, 9.525], [-7.702, 5.422, 9.567], [-0.0, 5.393, 9.613], [-3.809, 0.046, 9.683], [-5.763, 1.348, 9.683], [-1.873, 1.392, 9.754], [-7.748, 3.991, 11.416], [-9.63, 2.512, 11.506], [-11.388, 4.105, 11.595], [-5.755, 2.788, 11.57], [-3.785, 4.131, 11.599], [-1.876, 2.774, 11.721], [-10.344, 0.574, 12.787], [-8.233, 5.088, 13.418], [-3.179, 5.169, 13.674], [-0.847, 5.413, 13.79], [-5.991, 2.265, 13.84], [-2.296, 2.07, 14.034], [-9.229, 1.969, 14.358], [-11.503, 1.807, 15.021], [-7.294, 0.888, 15.214], [-4.34, 1.211, 15.168], [-7.576, 3.608, 15.191], [-10.339, 4.324, 15.203], [-1.683, 3.907, 15.378], [-4.666, 3.988, 15.464], [-8.918, 2.188, 17.138], [-0.351, 0.206, 17.16], [-3.018, 2.319, 17.259], [-6.017, 2.427, 17.239], [-6.157, 5.183, 17.307], [-3.154, 5.139, 17.318], [-9.045, 5.021, 17.322], [-0.099, 2.888, 17.393], [-7.389, 1.049, 19.33], [-4.554, 3.821, 19.305], [-1.611, 1.157, 19.344], [-10.365, 3.932, 19.441], [-7.555, 3.734, 19.28], [-4.567, 1.118, 19.3], [-1.692, 3.876, 19.354], [-10.326, 1.173, 19.312], [-6.105, 5.226, 21.298], [-3.023, 2.446, 21.287], [-0.318, 5.218, 21.446], [-8.837, 2.475, 21.456], [-5.982, 2.522, 21.329], [-3.162, 5.192, 21.352], [-0.176, 2.494, 21.4], [-8.915, 5.22, 21.354], [-4.562, 3.928, 23.26], [-1.695, 1.082, 23.367], [-10.352, 3.809, 23.472], [-7.465, 1.204, 23.404], [-4.56, 1.177, 23.336], [-1.746, 3.733, 23.42], [-10.336, 1.093, 23.478], [-7.501, 3.921, 23.4]]}}], "notes_on_the_results": {"notes": ["the chemical potentials given are in the middle of the range that the two crystals allow; the search could add or remove atoms at those, as if from a reservoir, and the interface energy includes what that gained; had the two crystals been their only source, with pure elements left over, the same cells would give about 0.4 J/m², or less if those elements reacted in turn", "in 2 of its 4 cells the two crystals have mixed, so the interface isn't abrupt: the barrier there is that of the mixed layer found, and not of the contact's own crystal and face, and the interface energy includes the heat of that reaction, as far as this thin cell and short search let it go"]}, "run_times": ["structure search with the learned potential PET-MAD, 5 runs (92 to 186 atoms): 505 to 709 s each on 16 vCPUs (AMD EPYC, Intel Xeon).", "r²SCAN relaxation in our DFT code, 4 runs (92 to 186 atoms): 90 to 369 s each on 16 vCPUs (AMD EPYC).", "r²SCAN single point in our DFT code (136 atoms): 382 s on 16 vCPUs (AMD EPYC).", "r²SCAN single point in our DFT code, 3 runs (92 to 186 atoms): 57 to 380 s each on 16 vCPUs (AMD EPYC)."]}